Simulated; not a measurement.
{"formula": "Ag3(CO3)2", "space_group": "P-1", "property": "Bader charges", "method": {"name": "r²SCAN+rVV10, with Bader's analysis of the density", "program": "our DFT code", "known_error": "In our tests on over 100 crystals, our DFT code's and VASP's mean charges of an element differed by 0.01 e in the median, and by about 0.3 e at most, in perchlorates, where our DFT code's match a calculation with all the electrons."}, "notes": ["Sites are numbered by element in the order of the structure's list, and are given only where an element's atoms differ by 0.05 e or more.", "A Bader charge is not an oxidation state: in a salt it's usually smaller, and in an alloy it also counts how the atoms share the space.", "Our own script averages the atoms' charges, and gives any maximum of the density on a bond between two like atoms of a non-metal or metalloid to those atoms.", "The remaining notes are on the crystal's structure and ground state.", "r²SCAN+rVV10 can choose the wrong magnetic order, or give one to a crystal that really has none."], "caution": "The crystal's structure or ground state is in some doubt; see the notes after the results.", "structure": {"cell": {"a": 3.223, "b": 4.593, "c": 9.39, "alpha": 92.77, "beta": 92.88, "gamma": 91.78}, "sites": [["Ag", "1a", 0, 0, 0], ["Ag", "2i", 0.2348, 0.2025, 0.5798], ["C", "2i", 0.2039, 0.2629, 0.2465], ["O", "2i", 0.0063, 0.01, 0.2386], ["O", "2i", 0.293, 0.3714, 0.1301], ["O", "2i", 0.3039, 0.3918, 0.3683]], "relaxed_in": "r²SCAN+rVV10", "starting_structure": "a calculated one from the Alexandria database"}, "values": {"mean_charges_e": {"Ag": 0.78, "C": 2.35, "O": -1.18}, "charges_of_unlike_sites_e": {"Ag1": 0.92, "Ag2": 0.71, "O1": -1.15, "O2": -1.15, "O3": -1.22}, "mean_basin_volumes_Å3": {"Ag": 17.7, "C": 2.9, "O": 13.3}}, "ground_state": {"method": "r²SCAN+rVV10", "program": "our DFT code", "energy_above_hull_meV_per_atom": 25, "magnetic_order": "antiferromagnetic"}, "notes_on_the_results": {"notes": ["The remaining notes are on the crystal's structure and ground state.", "The crystal's relaxation began in space group C2/m with 11 atoms in the primitive cell, and didn't keep that symmetry.", "Against the structure on which the magnetic orders were first compared, the lowest one's relaxation strains the crystal by up to 24.7% and shifts atoms by up to 0.90 Å.", "In r²SCAN+rVV10, a gap as narrow as this crystal's is often half the real one, or less."]}, "run_times": {"this_property": ["Our DFT code, r²SCAN+rVV10 single point with Bader charges (22 atoms, 300 k-points, spin-polarised): 80 s on 16 vCPUs (AMD EPYC)."]}}